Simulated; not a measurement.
{"formula": "TlMnNbTe3", "space_group": "P2_1/m", "property": "electric field gradients and quadrupole couplings", "method": {"name": "r²SCAN+rVV10", "program": "dft", "known_error": "In our tests on 74 crystals, none a known magnet or with a U, 83 quadrupole couplings lay typically 10% from the measured ones, but small ones can be far off, and in four salts with nearly degenerate d orbitals Fe's Mössbauer splittings were mostly 1.6 to 3 times too large."}, "notes": ["The gradients are for atoms at rest. Vzz is the tensor's principal value of largest size. A coupling is the size of eQVzz/h, for the isotope's tabulated quadrupole moment Q (Stone, IAEA, INDC(NDS)-0833, 2021). A site's number counts its element's sites in the structure's order.", "Spin–orbit coupling is left out, which can move the gradients at and beside Tl and Te. In our tests it moved some heavy elements' by next to nothing, and Bi's in Bi₂Se₃ by over half.", "We haven't compared a gradient at Tl with measurement, so the known error doesn't cover it.", "The gradients are those of the magnetic state, whose order, uneven filling of the orbitals or slight distortion can give a site a gradient or an asymmetry that the structure's symmetry forbids. Where it makes a site's atoms differ, the largest is given. An NQR line leaves out the hyperfine field of that order, which would split it.", "The remaining notes are on the crystal's structure and ground state.", "r²SCAN+rVV10 can give a metal moments that are too large, or that the real one lacks, and can choose the wrong order."], "caution": "Some of these results are doubtful; see the notes after them.", "values": {"sites": {"Tl": {"Vzz_1e21_V_per_m2": 8.72, "asymmetry": 0.06}, "Mn": {"Vzz_1e21_V_per_m2": -2.62, "asymmetry": 0.39, "isotope": "55Mn", "quadrupole_coupling_size_MHz": 20.9, "highest_NQR_line_MHz": 6.1}, "Nb": {"Vzz_1e21_V_per_m2": -4.66, "asymmetry": 0.55, "Vzz_axis": "towards a neighbouring Te", "isotope": "93Nb", "quadrupole_coupling_size_MHz": 36.1, "highest_NQR_line_MHz": 5.87}, "Te1": {"Vzz_1e21_V_per_m2": 3.14, "asymmetry": 0.68}, "Te2": {"Vzz_1e21_V_per_m2": -6.19, "asymmetry": 0.08}, "Te3": {"Vzz_1e21_V_per_m2": 4.41, "asymmetry": 0.84}}}, "structure": {"cell": {"a": 8.512, "b": 3.952, "c": 10.886, "beta": 113.03}, "sites": [["Tl", "2e", -0.0054, 0.25, 0.2081], ["Mn", "2e", 0.4602, 0.25, 0.8787], ["Nb", "2e", 0.5397, 0.25, 0.3299], ["Te", "2e", 0.2081, 0.25, 0.6392], ["Te", "2e", 0.3056, 0.25, 0.0558], ["Te", "2e", 0.6754, 0.25, 0.6199]], "relaxed_in": "r²SCAN+rVV10", "starting_structure": "a calculated one from the Open Quantum Materials Database"}, "ground_state": {"method": "r²SCAN+rVV10", "program": "dft", "energy_above_hull_meV_per_atom": 43, "magnetic_order": "antiferromagnetic"}, "notes_on_the_results": {"notes": ["By Löwdin's projections, Nb's d orbitals hold 4.26 electrons, and dxy + dx²−y² − (dxz + dyz)/2 − dz² is −0.26, with z along the axis of Vzz. These counts move charge from anions to cations, so they compare only between sites with like neighbours, and to about 0.03 electron. A positive imbalance makes Vzz more positive, but uneven p orbitals, which aren't counted, often outweigh it.", "At Tl, Mn, Te1, Te2 and Te3, a coarser mesh of k-points may change the gradient by up to a quarter, or by 0.04 × 10²¹ V/m² where it is small.", "Where the asymmetry is near 1, Vzz's sign and axis say little."]}, "run_times": {"this_property": ["r²SCAN+rVV10 single point with electric field gradients, 2 runs (24 atoms, spin-polarised): 1.9 min (140 k-points) and 4.5 min (288 k-points) on 16 vCPUs (Intel Xeon).", "r²SCAN+rVV10 single point (24 atoms, 140 k-points, spin-polarised): 2.7 min on 16 vCPUs (Intel Xeon).", "Together these used 2.4 vCPU-hours."]}}